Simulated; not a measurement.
{"formula": "C13H11CoNO6", "space_group": "P-1", "property": "band gap", "method": {"name": "HSE06, without phonons or spin–orbit coupling", "program": "dft", "known_error": "In our tests on 44 magnetic insulators of 3d metals, HSE06 missed the measured gap, mostly an edge of absorption, by 0.7 eV on average, and was usually too wide."}, "notes": ["Excitations within a partly filled d shell can absorb light far below this gap.", "Coordinates of k are in the reciprocal axes of the conventional cell.", "The remaining notes are on the crystal's structure and ground state.", "r²SCAN+rVV10 can choose the wrong magnetic order, or give one to a crystal that really has none."], "caution": "The crystal's structure or ground state is in some doubt; see the notes after the results.", "values": {"band_gap_eV": 3.58, "gap_type": "direct", "valence_top_at": "zone-boundary point k = (0.5, 0, −0.5)", "conduction_bottom_at": "zone-boundary point k = (0.5, 0, −0.5)", "least_direct_gap_eV": 3.58}, "structure": {"cell": {"a": 7.066, "b": 10.108, "c": 9.887, "alpha": 112.49, "beta": 97.76, "gamma": 107.88}, "sites": [["N", "2i", 0.1391, 0.2308, 0.3157], ["H", "2i", 0.0448, 0.4117, 0.4031], ["H", "2i", 0.1415, 0.9961, 0.5914], ["H", "2i", 0.0911, 0.8752, 0.4226], ["H", "2i", 0.1078, 0.4144, 0.8258], ["H", "2i", 0.2552, 0.0598, 0.2468], ["H", "2i", 0.2828, 0.5305, 0.6637], ["H", "2i", 0.2899, 0.8936, 0.6755], ["H", "2i", 0.3972, 0.3426, 0.1848], ["H", "2i", 0.4684, 0.992, 0.832], ["H", "2i", 0.4504, 0.8027, 0.2632], ["H", "2i", 0.5088, 0.1646, 0.4975], ["Co", "2i", 0.0979, 0.8817, 0.882], ["C", "2i", 0.1523, 0.1892, 0.8957], ["C", "2i", 0.1502, 0.3614, 0.4306], ["C", "2i", 0.2005, 0.4598, 0.9422], ["C", "2i", 0.2202, 0.7193, 0.978], ["C", "2i", 0.241, 0.3605, -0.0037], ["C", "2i", 0.2681, 0.1644, 0.3422], ["C", "2i", 0.2857, 0.4275, 0.5746], ["C", "2i", 0.2741, 0.6188, 0.0392], ["C", "2i", 0.3641, 0.4214, 0.1452], ["C", "2i", 0.3919, 0.6787, 0.1894], ["C", "2i", 0.4083, 0.2232, 0.483], ["C", "2i", 0.4177, 0.3567, 0.6041], ["C", "2i", 0.4427, 0.5804, 0.2424], ["O", "2i", 0.107, 0.1387, 0.7547], ["O", "2i", 0.1096, 0.6602, 0.8429], ["O", "2i", 0.1274, 0.1037, 0.9667], ["O", "2i", 0.1893, 0.9229, 0.5228], ["O", "2i", 0.2777, 0.8656, 0.0627], ["O", "2i", 0.3367, 0.9011, 0.7772]], "relaxed_in": "r²SCAN+rVV10", "starting_structure": "a measured one from the Crystallography Open Database"}, "ground_state": {"method": "r²SCAN+rVV10", "program": "dft", "energy_above_hull_meV_per_atom": 163, "band_gap_eV": 1.63, "magnetic_order": "ferromagnetic", "kind_of_order_is_decided_in_this_method": false}, "notes_on_the_results": {"notes": ["Both edges belong to the minority spin.", "The remaining notes are on the crystal's structure and ground state.", "Its volume ends 6% smaller than in the measured structure from which it began. The calculation leaves out thermal and zero-point expansion.", "The magnetic order is undecided, since the lowest states are too close to rank with confidence."]}, "run_times": {"this_property": ["HSE06 single point with band energies (64 atoms, 12 k-points, bands at 4 k-points, spin-polarised): 80 s on 32 vCPUs (AMD EPYC)."]}}